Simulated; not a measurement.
{"formula": "Ni7Sb3", "space_group": "C2/m", "property": "Mössbauer parameters", "of": {"nucleus": "121Sb"}, "method": {"name": "r²SCAN", "program": "dft", "known_error": "In our tests its isomer shifts missed 16 measured ones by 0.5 mm/s on average, and its quadrupole couplings missed 83 measured ones of various elements, three of them Sb's, by 10% in the median."}, "notes": ["The parameters are for atoms at rest. Velocities are for the γ ray of 37.13 keV. The coupling is eQVzz, for the ground level's tabulated quadrupole moment Q of −543 mb (Stone, IAEA, INDC(NDS)-0833, 2021). A site's number counts its element's sites in the structure's order.", "The isomer shift is against InSb, from the density at the nucleus by a straight line that is fitted to the measured shifts of 16 sites. In our tests that line put InSb itself at +0.47 mm/s, and not at zero. How well it ranks similar crystals hasn't been tested.", "Spin–orbit coupling is left out, which can move the gradients at and beside Sb. In our tests it moved some heavy elements' by next to nothing, and Bi's in Bi₂Se₃ by over half."], "values": {"sites": {"Sb1": {"isomer_shift_mm_per_s": 3.01, "quadrupole_coupling_mm_per_s": -0.88, "Vzz_1e21_V_per_m2": 2.01, "asymmetry": 0.17, "Vzz_axis": "at 66° to its shortest bond (to Ni)"}, "Sb2": {"isomer_shift_mm_per_s": 2.0, "quadrupole_coupling_mm_per_s": -4.03, "Vzz_1e21_V_per_m2": 9.19, "asymmetry": 0.49, "Vzz_axis": "at 72° to its shortest bond (to Ni)"}}, "mean_isomer_shift_mm_per_s": 2.34}, "structure": {"cell": {"a": 14.138, "b": 3.782, "c": 5.244, "beta": 106.98}, "sites": [["Ni", "2a", 0, 0, 0], ["Ni", "4i", 0.1897, 0, 0.6603], ["Ni", "4i", 0.4023, 0, 0.6795], ["Ni", "4i", 0.4057, 0, 0.1732], ["Sb", "2c", 0, 0, 0.5], ["Sb", "4i", 0.1919, 0, 0.163]], "relaxed_in": "r²SCAN", "starting_structure": "a calculated one from the Alexandria database"}, "ground_state": {"method": "r²SCAN", "program": "dft", "energy_above_hull_meV_per_atom": 120, "magnetic_order": "none"}, "notes_on_the_results": {"notes": ["By Löwdin's projections, Sb1's valence shell holds 1.60 s and 3.62 p electrons, of which the p orbital along the axis of Vzz holds 1.20 electrons, and the two across it 1.21 each on average; Sb2's valence shell holds 1.64 s and 3.63 p electrons, of which the p orbital along the axis of Vzz holds 1.15 electrons, and the two across it 1.24 each on average. These counts move charge from anions to cations, so they compare only between sites with like neighbours, and to about 0.03 electron. In our tests an imbalance of under 0.2 electron followed the gradient poorly. In a few test crystals an s electron was worth about −19 mm/s of shift, and a p electron +1."]}, "run_times": {"this_property": ["r²SCAN single point with electric field gradients, 2 runs (10 atoms): 80 s (3,240 k-points) and 1.8 min (1,600 k-points) on 16 vCPUs (Intel Xeon).", "r²SCAN single point (10 atoms, 768 k-points): 25 s on 16 vCPUs (Intel Xeon).", "Together these used 56 vCPU-minutes."]}}